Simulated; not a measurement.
{"formula": "HfGe", "space_group": "Fm-3m", "property": "electron–phonon coupling and superconductivity", "method": {"name": "Harmonic phonons and their coupling to the electrons by linear response in PBEsol, with spin–orbit coupling, and then the isotropic Eliashberg equations, with an assumed μ* of 0.13, the conventional value (arXiv:cond-mat/9604124), which we take at the phonons' root mean square energy", "program": "dft", "known_error": "In our tests on 11 heavy superconductors it gave 0.4 to 3.4 times the measured transition temperatures, and typically 0.8 times."}, "notes": ["The mesh of phonons stands for a supercell 15 Å wide. The electrons' smearing of 0.4 eV, with which the phonons were calculated, can hide a weak charge-density wave. For the sums over the Fermi surface, the phonons and their coupling were interpolated onto a much denser mesh.", "A transition temperature of zero means that none was found down to 0.1 K.", "It's in PBEsol since we don't run r²SCAN's linear response with spin–orbit coupling."], "caution": "Some of these results are doubtful; see the notes after them.", "values": {"electron_phonon_coupling_lambda": 0.19, "lambda_by_the_element_that_moves": {"Hf": 0.11, "Ge": 0.08}, "three_lowest_branches_share_of_lambda_percent": 67, "most_strongly_coupled_share_of_the_zone_that_gives_half_of_lambda_percent": 10, "superconducting_temperature_K": 0.0, "superconducting_temperature_at_other_mu_star_K": {"0.10": 0, "0.16": 0}, "superconducting_temperature_anisotropic_K": 0.0, "sommerfeld_coefficient_with_phonon_enhancement_mJ_per_K2_per_mol_of_formula_units": 1.0, "states_of_both_spins_at_fermi_level_per_eV_per_atom": 0.18, "plasma_energy_eV": 2.1, "root_mean_square_fermi_speed_1e6_m_per_s": 0.42, "coupling_weighted_logarithmic_mean_phonon_energy_meV": 12, "coupling_weighted_root_mean_square_phonon_energy_meV": 18, "lambda_times_mean_square_phonon_energy_meV2": 59, "phonon_energy_below_which_half_of_lambda_lies_meV": 10, "highest_phonon_energy_meV": 29}, "structure": {"cell": {"a": 5.417}, "sites": [["Hf", "4a", 0, 0, 0], ["Ge", "4b", 0.5, 0.5, 0.5]], "relaxed_in": "r²SCAN", "starting_structure": "a calculated one from the Open Quantum Materials Database"}, "ground_state": {"method": "r²SCAN", "program": "dft", "energy_above_hull_meV_per_atom": 6, "magnetic_order": "none"}, "notes_on_the_results": {"notes": ["The values aren't for the structure given, but for the one to which it relaxes again in PBEsol without spin–orbit coupling, where its volume is 2.6% smaller.", "The density of states is averaged over much less than 0.1 eV, and a mean over that range differs from it.", "With an eighth of the points on the mesh for the Fermi surface, λ comes out 2% lower. The full mesh's density of states is within 3% of the converged one. The phonons' own mesh wasn't refined."]}, "run_times": {"this_property": ["PBEsol single point (2 atoms, 6×6×6 k-mesh): 4 s on 4 vCPUs (Intel Xeon).", "PBEsol relaxation, 2 runs (2 atoms, 4 steps): 7 s (13×13×13 k-mesh) and 9 s (5,488 k-points) on 4 vCPUs (Intel Xeon).", "PBEsol+SOC DFPT electron–phonon coupling with its ground state, Boltzmann resistivity and Eliashberg equations (2 atoms, 12×12×12 k-mesh, 4×4×4 q-mesh, 26×26×26 fine k- and q-mesh): 5.4 min on 60 vCPUs (Intel Xeon).", "Together these used 5.4 vCPU-hours."]}}